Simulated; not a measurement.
{"formula": "NdVO4", "space_group": "I4_1/amd", "property": "the electronic and static permittivities, Born charges and optical vibrations at Γ", "method": {"name": "the dielectric response, starting from the crystal as relaxed in r²SCAN+D3", "program": "our DFT code", "run_in": "r²SCAN+D3", "as_run": ["Our DFT code calculated the response to a field and the vibrations at Γ by perturbation theory in r²SCAN+D3, for the relaxed crystal."], "by_quantity": ["birefringence: r²SCAN+D3, of the electrons alone, at long wavelengths; in size", "refractive index: r²SCAN+D3, of the electrons alone, at long wavelengths"], "in_general": "Perturbation theory gives the electronic permittivity and, except in most magnets, the Born charges. Where it can't take the ground state's functional, another stands in. Harmonic vibrations give the ions' part. Against measurements, r²SCAN's electronic permittivity was typically 5% off (HSE06's 2%), at worst 31% high or 66% low, and the top frequency 3%. Across 120 crystals, r²SCAN's static permittivity was typically 4% off below 20, and 21% above. Our DFT code gives the electrons' response and force constants. A repeat uses VASP. Our own scripts take slopes where runs give only forces or Berry phases, impose symmetry and sum rules, find the modes, and apply Gonze and Lee's formulas.", "caveats": ["Our PAW files hold the 4f electrons of Nd in the core, as those of a trivalent ion, so its 4f moments and levels are left out unless a method treats that shell by name."]}, "notes": ["Our DFT code calculated the response to a field and the vibrations at Γ by perturbation theory in r²SCAN+D3, for the relaxed crystal."], "values": {"electronic_permittivity": 3.92, "static_permittivity": 10.4, "refractive_index": 1.981, "birefringence": 0.2, "lowest_optical_vibration_at_Γ_in_cm⁻¹": 77, "highest_vibration_at_Γ_without_the_longitudinal_shift_in_cm⁻¹": 905, "highest_vibration_at_Γ_with_the_longitudinal_shift_in_cm⁻¹": 960}, "structure": {"origin_choice": 2, "cell": {"a": 7.338, "c": 6.427}, "sites": [["Nd", "4a", 0, 0.75, 0.125], ["V", "4b", 0, 0.25, 0.375], ["O", "16h", 0, 0.0704, 0.2061]], "relaxed_in": "r²SCAN+D3", "starting_structure": "a measured one from the Crystallography Open Database"}, "notes_on_the_results": {"notes": ["Electronic permittivity ε∞, with the ions held: 3.66 in the plane of a and b and 4.46 along c, with a mean of 3.92. Well below the gap and above the vibrations, the mean gives a refractive index of 1.981, and the birefringence is 0.200, with the higher index for a field along c.", "Born charges in e, as means over directions: Nd +4.48 (principal values +4.21, +4.21 and +5.04), V +3.81 (principal values +3.33, +3.33 and +4.79), O −2.07 (principal values −3.94, −1.52 and −0.77).", "Static permittivity, with the ions free and the cell held: 9.05 in the plane of a and b and 13.1 along c, with a mean of 10.4. Of the 6.47 that the ions add to the mean, 2.32 comes from the vibration at 231 cm⁻¹ (kinetic energy 45% O, 43% Nd and 12% V), 2.25 from that at 171 cm⁻¹ (39% O, 35% Nd and 25% V) and 0.87 from that at 792 cm⁻¹ (67% O and 33% V). The polar vibrations' mean frequency, weighted by what each adds and taken over inverse squares, is 224 cm⁻¹.", "Optical vibrations at Γ, without the longitudinal shift, run from 77 to 905 cm⁻¹, and number 33. The lowest one's kinetic energy is 100% O, and the highest one's 100% O. With the field that a long polar wave brings, the highest frequency in any direction is 960 cm⁻¹, and that vibration's kinetic energy is 66% O and 33% V."]}, "run_times": {"this_calculation": ["Our DFT code, r²SCAN+D3 DFPT Γ-point phonons, permittivity and Born charges with their ground state (12 atoms, 45 k-points): 76 s on 16 vCPUs (AMD EPYC)."]}}